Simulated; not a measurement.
{"formula": "HoMn2", "space_group": "Fd-3m", "property": "plasma frequency and Fermi velocity", "method": {"name": "r²SCAN", "program": "Our DFT code and BoltzTraP2 26.3.1", "known_error": "In our tests on 28 metals, its plasma frequencies missed the measured ones by 13% in the median and were mostly too high, most of all in the magnets Fe and FeSn, at 1.7 and 2.6 times the measured."}, "notes": ["BoltzTraP2 interpolated the bands from 224 irreducible k-points. The sums over the Fermi surface are at 300 K, without spin–orbit coupling, averaged over magnetic domains. The plasma frequency is Drude's, unscreened. All electrons are taken to have one mean free path λ, which isn't calculated. Correlations that make electrons heavier are left out.", "These are the figures of the magnetic order that is given, and can change much with that order.", "The remaining notes are on the crystal's structure and ground state.", "Ho is calculated as trivalent, with its 4f electrons held in the core, so their moment and levels are left out. Its PAW file is pslibrary's, regenerated with an added f projector that was set by agreement with VASP.", "r²SCAN can give a metal moments that are too large, or that the real one lacks, and can choose the wrong order.", "r²SCAN's large moments on Mn made several metals' volumes over 5% too large in our tests."], "caution": "The crystal's structure or ground state is in some doubt; see the notes after the results.", "structure": {"origin_choice": 2, "cell": {"a": 7.783}, "sites": [["Ho", "8a", 0.125, 0.125, 0.125], ["Mn", "16d", 0.5, 0.5, 0.5]], "relaxed_in": "r²SCAN", "starting_structure": "a measured one from the Crystallography Open Database"}, "values": {"plasma_frequency_eV": 1.29, "rms_fermi_velocity_1e5_m_per_s": 1.54, "resistivity_times_mean_free_path_1e-16_ohm_m2": 48.7}, "ground_state": {"method": "r²SCAN", "program": "our DFT code", "energy_above_hull_meV_per_atom": 0, "magnetic_order_without_4f_moments": "antiferromagnetic"}, "notes_on_the_results": {"notes": ["On their own k-mesh, these sums have 0.53 states per eV and atom at the Fermi level.", "The remaining notes are on the crystal's structure and ground state.", "Its volume ends 14% larger than in the measured structure from which it began, which is beyond the usual error.", "In its magnetic order, a distortion strains the crystal by up to 0.8% and shifts atoms by up to 0.07 Å, which is averaged out in the structure that is given."]}, "run_times": {"this_property": ["Our DFT code, r²SCAN single point with band energies, 5 runs (12 atoms, 392 k-points, spin-polarised): from 33 s (bands at 40 k-points) to 84 s (bands at 320 k-points) on 16 vCPUs (AMD EPYC), summing to 4.8 min.", "BoltzTraP2, band interpolation and Boltzmann transport, 3 runs (12 atoms, 16 bands): from 5 s (40 irreducible k-points) to 6 s (224 irreducible k-points) on 4 vCPUs (AMD EPYC), summing to 16 s.", "Together these used 77 vCPU-minutes."]}}